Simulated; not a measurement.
{"series": "Guests put into the same voids of amorphous Ru₇₂B₂₈, in which only the guest changes", "guest": "Ag", "host": "amorphous Ru₇₂B₂₈", "what": "One extra Ag atom, put in turn into each cell's roomiest void and the roomiest that lies 4.5 Å or more from that, and the lowest way that was found out of the place in which it comes to rest. That can be the site of a host atom, which it has pushed away. These are single hops, often uphill or with neighbours moving too, and not a path across the film.", "method": "Plane-wave PAW DFT in our DFT code, in neutral cells at the host's own lattice, with a Gaussian smearing of 0.1 eV and no vibrational terms. r²SCAN relaxed the atoms to about 0.025 eV/Å, and ran climbing-image elastic bands to 0.06, at the one k-point (¼, ¼, ¼) and without the program's default test that a top has only one unstable direction. Its energies are single points with a search for lower electronic states, on a shifted 2×2×2 mesh, with a smooth cutoff centred on 510 eV, and are extrapolated to no smearing. PBEsol and RPBE have the same structures, scaled to the host's volume in that functional, with no relaxation or search of their own, so a very low barrier can come out negative. They start from r²SCAN's state, or for a foreign guest from V to Ni afresh, with a moment on it.", "search": "The learned potential PET-MAD-S 1.6 let the guest fall, up to six times, to any lower state that it found within 2 Å or behind a barrier under 0.3 eV. It then pulled it in up to 16 directions until it rested in a well 2 Å or more away, and relaxed up to six of those paths. r²SCAN ran up to four of the lowest. From r²SCAN's start, another learned potential then made bands to up to 32 points around the guest, and r²SCAN ran up to three of the lowest. Where r²SCAN met a lower start, both searches proposed again from there, for up to six rounds in all. r²SCAN's lowest band from the last start that moves the guest 1.8 Å or more is given, with any that ends in a well preferred.", "definitions": "The solution energy is the cell's with the guest, less the host's and that of an atom of the guest's element. Where the host relaxed to a lower state once the guest was taken out, that state is the reference (host_settled_by_eV). The barrier is the path's top over its start, and the top over the element is the sum of those two. Any settling of the glass along the path counts in its top and end. Where the guest's resting place includes the chief moves of a still lower state, which the same cell reached once a guest was taken out in another run, that one is the reference (host_settled_in_another_run_by_eV). An element's reference is its crystal, relaxed in each functional: face-centred cubic Ag. A rate is (kT/h) exp(−barrier/kT), with that prefactor assumed, for a guest that is already at the start. It ignores the hop back, and so is no rate of diffusion. Neighbours lie within 0.45 Å of the sum of the two covalent radii. Charges and volumes are Bader's, and are null where the program warned of unstable basins at or beside the guest, and for Be, whose charges proved erratic. Moments are Hirshfeld's, and in a host that is otherwise no magnet a small one on the cell alone may be an artefact. atoms_near lists those within 3.6 Å of the guest, by their x, y and z from it in Å. band is at the one k-point, and gives each image's distance of the guest from its start in Å, and its energy in eV. Of the other bands, an unfinished one was usually stopped as too high, so its top is no saddle, and one to no well ends under 0.05 eV below its top. band's_warnings are the program's own codes. estimated_change_at_a_relaxed_volume_eV comes from the pressures and the bulk modulus, and isn't included in any value.", "lab_check": "This missed its check. In 16 scored cases in Pd–Cu–Si and Fe–Ni–B glasses, the main method's mean barrier was on average 58% from the measured activation energy of diffusion (as tabulated by Faupel et al., Rev. Mod. Phys., 2003), and too low in all, where our mark was 25%. So these single hops' barriers and rates shouldn't be taken for those of long-range diffusion. Changes between guests in one glass were off by a mean of 0.84 eV, or 95% of their measured size, and 29 of the 45 over 0.3 eV had the right sign. No solution energy was checked.", "known_errors": "Sites differ, so in nitrides and carbides a case's mean solution energy has a standard error of about 0.24 eV (34% of its typical size), and its mean barrier one of 0.23 eV (18%). In other hosts those are 0.16 eV (26%) and 0.18 eV (16%). A missed path leaves a barrier too high, and a missed site leaves a solution energy too high and usually its barrier too low. A settling of the glass that no run exposed counts as binding, and leaves a solution energy too low. The later rounds of the search lowered the first round's top by over 0.1 eV in 161 of 791 voids. In 5% of hops the motion across the top is chiefly the host's, so the barrier of the guest's own step may differ. In 15 cases, a search twice as hard from another seed moved 90 solution energies by a mean of 0.24 eV (31% of their mean size): 22 down and 14 up by over 0.1 eV, and at worst by 2.0. It moved 88 barriers by a mean of 0.29 eV (22% of their mean size): 22 down and 24 up by over 0.1 eV, and at worst by 2.5. It moved those 15 cases' mean barriers by a mean of 0.16 eV (12% of their mean size). Going from the one k-point to the mesh moved 1309 barriers of voids and vacancies by a mean of 0.05 eV (5% of their mean size), and a 3×3×3 mesh then moved 16 voids' barriers by a mean of 0.02 eV (1% of their mean size). VASP's r²SCAN, on the same structures, differed from 23 barriers by a mean of 0.005 eV (0.5% of their mean size). The test of a top's order left 13 voids' barriers unchanged, 12 of them in metallic glasses. Three more, in trial cells of nitrides, gave no comparison, as the repeat found a lower start. No larger cell was tried.", "the_host": {"cells": "3 periodic cells with no surface, chosen from four or five for a low energy and no strong Bragg peak, though so small a cell can be partly ordered or demixed. Learned potentials quenched them from the melt (NEP89, under 1 GPa, at about 10, 40 and 600 K/ps). The learned PET-MAD-S 1.6 annealed each briefly and kept whichever of 270 or more local disturbances, swaps of unlike atoms among them, lowered it, and r²SCAN relaxed it to about zero stress. Such a glass can still settle further, and a deposited film can be more porous, less pure or crystalline.", "atoms_in_a_cell": {"B": 30, "Ru": 78}, "in_r²SCAN_without_spin": {"density_g_cm3": 10.73, "one_cell's_rough_bulk_modulus_GPa": 310, "states_at_the_Fermi_level_per_eV_and_atom": 0.76, "mean_Bader_charges_e": {"B": -0.12, "Ru": 0.05}}}, "over_the_voids": {"solution_energy_eV": {"count": 6, "mean": {"r²SCAN": 2.29, "PBEsol": 2.22, "RPBE": 2.23}, "r²SCAN's_range": [1.87, 3.08], "r²SCAN's_standard_error": 0.18, "methods'_agreement_beyond_0.05_eV": {"on_each_member's_sign": {"agree": 6, "disagree": 0}, "on_each_pair's_order": {"agree": 12, "disagree": 1, "too_close_to_tell": 2}}}, "barrier_eV": {"count": 6, "mean": {"r²SCAN": 2.12, "PBEsol": 2.09, "RPBE": 2.0}, "r²SCAN's_range": [1.27, 2.96], "r²SCAN's_standard_error": 0.29, "methods'_agreement_beyond_0.05_eV": {"on_each_member's_sign": {"agree": 6, "disagree": 0}, "on_each_pair's_order": {"agree": 13, "disagree": 1, "too_close_to_tell": 1}}}, "top_over_the_element_eV": {"count": 6, "mean": {"r²SCAN": 4.41, "PBEsol": 4.31, "RPBE": 4.23}, "r²SCAN's_range": [3.34, 4.83], "r²SCAN's_standard_error": 0.22, "methods'_agreement_beyond_0.05_eV": {"on_each_member's_sign": {"agree": 6, "disagree": 0}, "on_each_pair's_order": {"agree": 12, "disagree": 1, "too_close_to_tell": 2}}}}, "voids": [{"cell": 1, "solution_energy_eV": {"r²SCAN": 2.02, "PBEsol": 2.15, "RPBE": 2.03}, "barrier_eV": {"r²SCAN": 2.66, "PBEsol": 2.44, "RPBE": 2.54}, "top_over_the_element_eV": {"r²SCAN": 4.69, "PBEsol": 4.59, "RPBE": 4.57}, "end_over_start_eV": {"r²SCAN": 2.09, "PBEsol": 1.91, "RPBE": 1.96}, "log10_of_the_hop's_rate_per_s": {"100 °C": {"r²SCAN": -23.1, "PBEsol": -20.0, "RPBE": -21.4, "spread": 3.1}, "400 °C": {"r²SCAN": -6.8, "PBEsol": -5.1, "RPBE": -5.8, "spread": 1.7}}, "in_r²SCAN": {"start's_distance_from_the_void_Å": 1.2, "at_the_start": {"neighbours": {"B": {"count": 1, "shortest_Å": 2.24, "mean_Å": 2.24}, "Ru": {"count": 12, "shortest_Å": 2.69, "mean_Å": 2.88}}, "charge_e": -0.08, "volume_Å³": 15.0, "moment_μB": 0.0, "atoms_near": "B 1.72 0.90 1.12; Ru -1.54 -1.36 -1.75; Ru -1.09 1.77 -1.73; Ru 2.50 -0.99 0.47; Ru -1.52 -0.80 2.12; Ru 0.54 -0.27 -2.67; Ru -0.84 1.69 2.10; Ru 0.74 2.73 0.02; Ru -0.31 -2.74 0.74; Ru -2.88 0.24 -0.20; Ru 1.00 -0.20 2.76; Ru 1.22 -2.85 -1.22; Ru 2.83 0.36 -1.75; B -0.03 -2.08 2.82"}, "host_atoms_displaced_over_1_Å_at_the_start": {"B": 3, "Ru": 7}, "rise_in_the_cell's_pressure_on_insertion_GPa": 4.95, "estimated_change_at_a_relaxed_volume_eV": {"solution_energy": -0.3, "barrier": -0.05}, "at_the_top": {"neighbours": {"B": {"count": 1, "shortest_Å": 2.6, "mean_Å": 2.6}, "Ru": {"count": 9, "shortest_Å": 2.51, "mean_Å": 2.69}}, "charge_e": -0.07, "volume_Å³": 14.6, "moment_μB": 0.0, "atoms_near": "Ru 0.90 1.56 -1.75; B 2.06 -0.12 1.58; Ru -2.22 -1.03 0.90; Ru -0.81 -2.33 -0.93; Ru -1.73 1.67 1.12; Ru 0.79 -2.23 1.23; Ru 1.38 -1.40 -1.80; Ru 1.75 1.92 0.71; Ru 0.15 0.60 2.63; Ru -1.74 1.98 -1.55; B -2.45 -1.20 -1.62; B 0.67 0.22 -3.35; B -0.89 1.06 -3.19; B -2.00 -0.01 2.85; Ru -3.46 0.48 -0.54; B 3.05 1.46 -1.06"}, "moving_most_across_the_top": "the guest", "at_the_end": {"neighbours": {"B": {"count": 2, "shortest_Å": 2.11, "mean_Å": 2.37}, "Ru": {"count": 10, "shortest_Å": 2.5, "mean_Å": 2.75}}, "charge_e": -0.09, "volume_Å³": 13.9, "moment_μB": 0.0}, "jump_Å": 3.28, "neighbours_left_behind": 10, "other_atoms_that_moved_over_1_Å": ["B 2.0", "Ru 1.9", "Ru 1.8", "B 1.5", "Ru 1.0"], "band": [[0.0, 0.0], [0.2, 0.98], [0.5, 0.64], [0.7, 1.78], [1.6, 2.9], [2.0, 2.55], [2.2, 2.07], [2.5, 1.86], [2.7, 1.89], [2.8, 2.25], [3.3, 2.18]], "band's_warnings": ["neb_end_point"], "other_bands'_tops_eV": ["3.23", "5.51 (unfinished)", "5.79 (unfinished)", "5.00 (unfinished)"], "moved_with_spin": false, "rise_in_the_cell's_pressure_from_start_to_top_GPa": 0.41}}, {"cell": 1, "took_the_site_of_a_host_atom": "Ru", "solution_energy_eV": {"r²SCAN": 2.57, "PBEsol": 2.61}, "barrier_eV": {"r²SCAN": 2.06, "PBEsol": 2.03, "RPBE": 1.91}, "top_over_the_element_eV": {"r²SCAN": 4.63, "PBEsol": 4.64, "RPBE": 4.43}, "end_over_start_eV": {"r²SCAN": 1.33, "PBEsol": 1.26, "RPBE": 1.25}, "log10_of_the_hop's_rate_per_s": {"100 °C": {"r²SCAN": -15.0, "PBEsol": -14.5, "RPBE": -12.9, "spread": 2.1}, "400 °C": {"r²SCAN": -2.3, "PBEsol": -2.0, "RPBE": -1.1, "spread": 1.2}}, "in_r²SCAN": {"start's_distance_from_the_void_Å": 1.3, "at_the_start": {"neighbours": {"B": {"count": 1, "shortest_Å": 2.53, "mean_Å": 2.53}, "Ru": {"count": 10, "shortest_Å": 2.57, "mean_Å": 2.8}}, "charge_e": 0.03, "volume_Å³": 14.5, "moment_μB": 0.0, "atoms_near": "B -0.84 -2.22 -0.89; Ru 1.97 0.81 1.44; Ru 1.11 -1.63 -1.71; Ru -2.27 1.31 0.19; Ru 0.54 -2.50 0.88; Ru -1.98 -0.63 -1.76; Ru 0.08 2.64 0.85; B -1.50 1.54 -1.77; Ru -0.96 0.76 2.56; B 1.95 2.06 -0.21; Ru 0.57 1.99 -2.12; Ru 2.76 0.34 -1.27; Ru -2.47 -1.72 0.67; Ru 2.98 -1.63 0.81"}, "host_atoms_displaced_over_1_Å_at_the_start": {"B": 1, "Ru": 1}, "rise_in_the_cell's_pressure_on_insertion_GPa": 4.64, "estimated_change_at_a_relaxed_volume_eV": {"solution_energy": -0.26, "barrier": -0.1}, "at_the_top": {"neighbours": {"B": {"count": 1, "shortest_Å": 2.54, "mean_Å": 2.54}, "Ru": {"count": 10, "shortest_Å": 2.51, "mean_Å": 2.79}}, "charge_e": -0.03, "volume_Å³": 14.2, "moment_μB": 0.0, "atoms_near": "Ru 1.25 0.68 -2.07; B 1.33 2.13 0.43; Ru -1.63 -0.45 1.95; Ru 1.06 -2.40 0.12; Ru 0.47 1.37 2.26; Ru -1.80 -1.95 -0.44; Ru -1.11 2.45 0.21; Ru -1.11 -0.41 -2.50; B 2.35 0.77 1.28; B -2.79 -0.11 0.13; Ru 1.44 -1.02 2.33; Ru 3.04 -0.86 0.13; Ru -0.82 2.13 -2.32; Ru 1.87 -1.83 -2.13; B -0.71 -3.48 0.56"}, "moving_most_across_the_top": "B, 2.8 Å from the guest", "at_the_end": {"neighbours": {"B": {"count": 1, "shortest_Å": 2.3, "mean_Å": 2.3}, "Ru": {"count": 10, "mean_Å": 2.64}}, "charge_e": -0.16, "volume_Å³": 13.2, "moment_μB": 0.0}, "jump_Å": 2.67, "neighbours_left_behind": 6, "other_atoms_that_moved_over_1_Å": ["B 2.3", "Ru 1.8", "Ru 1.2", "Ru 1.1", "Ru 1.1"], "band": [[0.0, 0.0], [0.3, 0.32], [0.9, 1.49], [1.1, 1.71], [1.4, 1.68], [1.6, 1.72], [1.8, 1.92], [2.1, 1.59], [2.4, 1.42], [2.5, 1.28], [2.7, 1.18]], "other_bands'_tops_eV": ["2.15 (unfinished)", "2.20 (unfinished)", "2.23 (unfinished)", "2.44 (unfinished)"], "moved_with_spin": false, "rise_in_the_cell's_pressure_from_start_to_top_GPa": 0.77}}, {"cell": 2, "took_the_site_of_a_host_atom": "Ru", "solution_energy_eV": {"r²SCAN": 3.08, "PBEsol": 3.06, "RPBE": 2.99}, "barrier_eV": {"r²SCAN": 1.29, "PBEsol": 1.13, "RPBE": 1.2}, "top_over_the_element_eV": {"r²SCAN": 4.36, "PBEsol": 4.2, "RPBE": 4.19}, "end_over_start_eV": {"r²SCAN": 0.74, "PBEsol": 0.71, "RPBE": 0.68}, "log10_of_the_hop's_rate_per_s": {"100 °C": {"r²SCAN": -4.5, "PBEsol": -2.4, "RPBE": -3.3, "spread": 2.1}, "400 °C": {"r²SCAN": 3.5, "PBEsol": 4.7, "RPBE": 4.2, "spread": 1.2}}, "in_r²SCAN": {"start's_distance_from_the_void_Å": 1.6, "at_the_start": {"neighbours": {"B": {"count": 4, "shortest_Å": 2.32, "mean_Å": 2.49}, "Ru": {"count": 11, "shortest_Å": 2.67, "mean_Å": 2.83}}, "charge_e": 0.04, "volume_Å³": 13.4, "moment_μB": 0.0, "atoms_near": "B 1.89 -0.55 -1.23; B -0.03 -1.86 1.57; B -0.57 1.65 -1.85; B 2.64 0.35 0.22; Ru -1.55 1.10 1.88; Ru -1.64 -1.45 -1.59; Ru 0.44 -2.64 -0.40; Ru 1.54 1.52 1.69; Ru -2.13 -1.44 1.08; Ru 0.34 -0.05 -2.77; Ru 1.76 1.72 -1.34; Ru -0.38 2.82 -0.07; Ru -2.55 0.95 -0.95; Ru 2.01 -1.50 1.45; Ru 0.29 -0.39 3.24; B -2.42 2.48 0.60"}, "host_atoms_displaced_over_1_Å_at_the_start": {"B": 2, "Ru": 2}, "rise_in_the_cell's_pressure_on_insertion_GPa": 4.78, "estimated_change_at_a_relaxed_volume_eV": {"solution_energy": -0.28, "barrier": 0.02}, "at_the_top": {"neighbours": {"B": {"count": 1, "shortest_Å": 2.27, "mean_Å": 2.27}, "Ru": {"count": 9, "shortest_Å": 2.43, "mean_Å": 2.7}}, "charge_e": -0.07, "volume_Å³": 13.6, "moment_μB": 0.0, "atoms_near": "B 0.49 -2.21 0.24; Ru -1.79 1.63 -0.26; Ru 2.24 -1.04 -0.53; Ru 0.27 -1.10 2.27; Ru 1.73 1.74 -0.72; Ru -1.91 -1.48 -1.10; Ru -2.24 -0.33 1.46; Ru -0.10 0.04 -2.70; B 0.71 2.43 1.07; B -1.25 -2.30 1.17; Ru 2.45 0.56 1.62; B 1.99 0.00 -2.54; Ru 0.42 -2.48 -2.03; Ru -1.25 2.29 2.20"}, "moving_most_across_the_top": "Ru, 2.7 Å from the guest", "at_the_end": {"neighbours": {"B": {"count": 2, "shortest_Å": 2.55, "mean_Å": 2.63}, "Ru": {"count": 10, "shortest_Å": 2.54, "mean_Å": 2.78}}, "charge_e": 0.0, "volume_Å³": 14.2, "moment_μB": 0.0}, "jump_Å": 2.04, "neighbours_left_behind": 8, "other_atoms_that_moved_over_1_Å": ["Ru 2.5", "B 2.0", "Ru 1.6", "Ru 1.5", "B 1.4", "B 1.1"], "band": [[0.0, 0.0], [0.1, 0.37], [0.4, 0.12], [1.1, 0.58], [2.0, 1.21], [2.0, 0.94], [2.0, 0.61]], "band_ended_unconverged_with_forces_eV_Å": {"at_its_top": 0.013, "largest": 0.179}, "other_bands'_tops_eV": ["1.66", "2.30 (unfinished)", "2.67 (unfinished)", "3.28 (unfinished)", "4.22 (unfinished)"], "moved_with_spin": false, "rise_in_the_cell's_pressure_from_start_to_top_GPa": -0.21}}, {"cell": 2, "took_the_site_of_a_host_atom": "Ru", "solution_energy_eV": {"r²SCAN": 2.11, "PBEsol": 2.02, "RPBE": 2.08}, "barrier_eV": {"r²SCAN": 2.5, "PBEsol": 2.58, "RPBE": 2.27}, "top_over_the_element_eV": {"r²SCAN": 4.6, "PBEsol": 4.6, "RPBE": 4.35}, "end_over_start_eV": {"r²SCAN": 1.63, "PBEsol": 1.89, "RPBE": 1.59}, "log10_of_the_hop's_rate_per_s": {"100 °C": {"r²SCAN": -20.8, "PBEsol": -21.9, "RPBE": -17.8, "spread": 4.1}, "400 °C": {"r²SCAN": -5.5, "PBEsol": -6.1, "RPBE": -3.9, "spread": 2.2}}, "in_r²SCAN": {"start's_distance_from_the_void_Å": 2.1, "at_the_start": {"neighbours": {"B": {"count": 1, "shortest_Å": 2.6, "mean_Å": 2.6}, "Ru": {"count": 10, "shortest_Å": 2.61, "mean_Å": 2.82}}, "charge_e": -0.02, "volume_Å³": 15.4, "moment_μB": 0.0, "atoms_near": "B 0.50 1.25 -2.23; Ru 0.42 -2.04 -1.57; Ru 1.18 1.08 2.07; Ru -1.97 1.80 0.37; Ru 2.20 0.21 -1.63; Ru -2.04 -1.53 1.03; Ru -1.59 0.53 -2.31; Ru -1.25 0.27 2.60; Ru 2.86 -0.23 0.85; Ru 0.68 2.88 0.50; Ru 0.35 -1.95 2.33; B -0.92 -3.15 -0.35; Ru -2.43 -2.01 -1.45; Ru -0.64 2.96 -1.73; B -3.23 0.23 1.31; B -1.03 -1.66 -3.00; B 2.43 -2.23 1.45"}, "host_atoms_displaced_over_1_Å_at_the_start": {"B": 3, "Ru": 2}, "rise_in_the_cell's_pressure_on_insertion_GPa": 4.14, "estimated_change_at_a_relaxed_volume_eV": {"solution_energy": -0.21, "barrier": -0.21}, "at_the_top": {"neighbours": {"B": {"count": 1, "shortest_Å": 2.21, "mean_Å": 2.21}, "Ru": {"count": 10, "shortest_Å": 2.56, "mean_Å": 2.78}}, "charge_e": -0.11, "volume_Å³": 14.9, "moment_μB": 0.0, "atoms_near": "B -0.20 0.33 -2.18; Ru 0.40 -0.43 2.49; Ru 1.82 -0.51 -1.73; Ru -2.49 0.42 0.49; Ru -0.63 1.79 1.77; Ru 2.30 -0.94 0.96; Ru -0.60 -2.45 -0.91; Ru -1.40 1.90 -1.46; Ru 1.22 2.24 -1.46; Ru -2.30 -0.54 -2.07; Ru 2.82 1.57 0.86"}, "moving_most_across_the_top": "Ru, 2.6 Å from the guest", "at_the_end": {"neighbours": {"B": {"count": 1, "shortest_Å": 2.6, "mean_Å": 2.6}, "Ru": {"count": 10, "shortest_Å": 2.55, "mean_Å": 2.71}}, "charge_e": -0.09, "volume_Å³": 14.5, "moment_μB": 0.0}, "jump_Å": 2.68, "neighbours_left_behind": 5, "other_atoms_that_moved_over_1_Å": ["Ru 1.8", "Ru 1.6", "Ru 1.4", "B 1.4", "Ru 1.3", "Ru 1.2", "B 1.2", "B 1.0", "B 1.0"], "band": [[0.0, 0.0], [0.1, 0.22], [0.2, 0.23], [0.4, 0.71], [0.7, 1.89], [1.2, 2.73], [1.8, 2.46], [2.2, 2.27], [2.5, 2.13], [2.6, 1.92], [2.7, 1.93]], "band's_warnings": ["neb_end_point"], "other_bands'_tops_eV": ["2.90", "2.92", "3.25", "3.07 (unfinished)", "3.48 (unfinished)", "3.56 (unfinished)"], "moved_with_spin": false, "rise_in_the_cell's_pressure_from_start_to_top_GPa": 1.71}}, {"cell": 3, "solution_energy_eV": {"r²SCAN": 2.07, "PBEsol": 1.8, "RPBE": 1.96}, "barrier_eV": {"r²SCAN": 1.27, "PBEsol": 1.31, "RPBE": 1.19}, "top_over_the_element_eV": {"r²SCAN": 3.34, "PBEsol": 3.11, "RPBE": 3.15}, "end_over_start_eV": {"r²SCAN": 1.05, "PBEsol": 1.06, "RPBE": 1.01}, "log10_of_the_hop's_rate_per_s": {"100 °C": {"r²SCAN": -4.2, "PBEsol": -4.8, "RPBE": -3.1, "spread": 1.7}, "400 °C": {"r²SCAN": 3.7, "PBEsol": 3.3, "RPBE": 4.3, "spread": 1.0}}, "host_settled_in_another_run_by_eV": {"r²SCAN": 0.17}, "in_r²SCAN": {"start's_distance_from_the_void_Å": 1.4, "at_the_start": {"neighbours": {"B": {"count": 3, "shortest_Å": 2.25, "mean_Å": 2.35}, "Ru": {"count": 11, "shortest_Å": 2.55, "mean_Å": 2.91}}, "charge_e": 0.07, "volume_Å³": 13.8, "moment_μB": 0.0, "atoms_near": "B 1.86 0.85 -0.93; B -1.75 1.55 0.52; B -2.40 0.01 -0.23; Ru 0.44 -1.15 2.24; Ru -1.45 1.15 -1.84; Ru 1.28 -1.60 -1.79; Ru 2.66 -0.56 0.38; Ru -1.77 -1.85 -1.13; Ru -0.88 1.05 2.45; Ru 1.63 1.77 1.59; Ru 0.83 2.69 -0.99; B -2.62 -1.58 0.78; Ru 0.90 0.81 -2.93; B -0.01 -3.13 -1.11; Ru -1.05 -3.00 1.04; Ru 1.54 -2.90 0.64; Ru -0.58 3.28 1.11"}, "host_atoms_displaced_over_1_Å_at_the_start": {"B": 3, "Ru": 1}, "rise_in_the_cell's_pressure_on_insertion_GPa": 3.33, "estimated_change_at_a_relaxed_volume_eV": {"solution_energy": -0.2, "barrier": -0.07}, "at_the_top": {"neighbours": {"B": {"count": 3, "shortest_Å": 2.16, "mean_Å": 2.22}, "Ru": {"count": 9, "shortest_Å": 2.57, "mean_Å": 2.81}}, "charge_e": -0.04, "volume_Å³": 14.0, "moment_μB": 0.0}, "moving_most_across_the_top": "B, 2.2 Å from the guest", "at_the_end": {"neighbours": {"B": {"count": 3, "shortest_Å": 2.16, "mean_Å": 2.2}, "Ru": {"count": 9, "shortest_Å": 2.59, "mean_Å": 2.78}}, "charge_e": -0.06, "volume_Å³": 13.5, "moment_μB": 0.0}, "jump_Å": 2.2, "neighbours_left_behind": 8, "other_atoms_that_moved_over_1_Å": ["B 2.6", "B 1.6", "Ru 1.4", "Ru 1.3", "B 1.1"], "band": [[0.0, 0.0], [0.4, 0.35], [0.6, 0.44], [0.2, 0.56], [0.3, 0.52], [0.9, 1.15], [1.5, 0.86], [1.6, 0.35], [1.7, 1.29], [2.1, 1.0], [2.2, 0.95]], "other_bands'_tops_eV": ["1.62", "2.01 (unfinished)", "2.51 (unfinished)"], "moved_with_spin": false, "rise_in_the_cell's_pressure_from_start_to_top_GPa": 0.61}}, {"cell": 3, "took_the_site_of_a_host_atom": "Ru", "solution_energy_eV": {"r²SCAN": 1.87, "PBEsol": 1.68, "RPBE": 1.78}, "barrier_eV": {"r²SCAN": 2.96, "PBEsol": 3.04, "RPBE": 2.92}, "top_over_the_element_eV": {"r²SCAN": 4.83, "PBEsol": 4.72, "RPBE": 4.7}, "end_over_start_eV": {"r²SCAN": 2.61, "PBEsol": 2.65, "RPBE": 2.55}, "log10_of_the_hop's_rate_per_s": {"100 °C": {"r²SCAN": -27.1, "PBEsol": -28.1, "RPBE": -26.6, "spread": 1.5}, "400 °C": {"r²SCAN": -9.0, "PBEsol": -9.6, "RPBE": -8.7, "spread": 0.9}}, "in_r²SCAN": {"start's_distance_from_the_void_Å": 1.9, "at_the_start": {"neighbours": {"B": {"count": 2, "shortest_Å": 2.24, "mean_Å": 2.29}, "Ru": {"count": 11, "shortest_Å": 2.65, "mean_Å": 2.94}}, "charge_e": 0.07, "volume_Å³": 14.7, "moment_μB": 0.0, "atoms_near": "B 1.20 1.84 0.43; B -0.54 -2.25 0.32; Ru -2.36 -1.19 -0.14; Ru 1.87 0.40 1.87; Ru 0.02 -1.83 -1.97; Ru 2.55 0.73 -0.79; Ru -2.01 2.01 0.00; Ru 0.04 2.27 -1.73; Ru 0.78 -1.99 2.11; Ru -2.12 0.55 -2.07; B -0.87 2.04 2.09; Ru -2.44 0.64 1.96; Ru -0.33 0.14 3.28; Ru 1.33 0.17 -3.03; Ru -1.84 -1.94 2.30; Ru 0.05 3.50 0.77"}, "host_atoms_displaced_over_1_Å_at_the_start": {"B": 2, "Ru": 1}, "rise_in_the_cell's_pressure_on_insertion_GPa": 3.75, "estimated_change_at_a_relaxed_volume_eV": {"solution_energy": -0.2, "barrier": -0.13}, "at_the_top": {"neighbours": {"B": {"count": 2, "shortest_Å": 2.61, "mean_Å": 2.65}, "Ru": {"count": 10, "shortest_Å": 2.61, "mean_Å": 2.78}}, "charge_e": 0.06, "volume_Å³": 14.1, "moment_μB": 0.0, "atoms_near": "B -1.38 -2.22 -0.12; Ru -1.07 1.15 2.09; Ru 1.61 2.01 0.55; Ru 2.28 -0.71 -1.14; Ru 0.96 -2.46 0.41; B -0.56 2.61 0.38; Ru -2.67 -0.22 0.32; Ru -0.28 -1.81 -1.98; Ru -1.39 1.72 -1.56; Ru -1.20 -1.61 2.01; B -1.37 -0.10 -2.61; B 2.15 1.38 -1.50; Ru 0.77 0.56 -2.91; B 1.62 0.86 2.48; Ru 2.81 -0.51 1.38; B -3.23 0.85 -1.35"}, "moving_most_across_the_top": "B, 3.6 Å from the guest", "at_the_end": {"neighbours": {"B": {"count": 3, "shortest_Å": 2.53, "mean_Å": 2.65}, "Ru": {"count": 9, "shortest_Å": 2.62, "mean_Å": 2.72}}, "charge_e": 0.04, "volume_Å³": 14.0, "moment_μB": 0.0}, "jump_Å": 2.78, "neighbours_left_behind": 7, "other_atoms_that_moved_over_1_Å": ["B 2.1", "Ru 1.7", "B 1.5", "B 1.1"], "band": [[0.0, 0.0], [0.2, 0.27], [0.2, 0.67], [0.2, 1.52], [0.2, 1.2], [0.3, 1.46], [1.3, 2.19], [2.0, 2.34], [2.5], [2.6, 2.38], [2.8, 2.43]], "band's_warnings": ["neb_end_point"], "other_bands'_tops_eV": ["3.47 (unfinished)"], "moved_with_spin": false, "rise_in_the_cell's_pressure_from_start_to_top_GPa": 1.12}}], "run_times": ["a search for paths on the learned potential PET-MAD-S 1.6 (109 atoms): 5,302 s on 16 vCPUs (Intel Xeon).", "r²SCAN relaxations and elastic bands in our DFT code, for a guest in a void, 12 runs (109 atoms): 25 to 160 s each on one H100.", "searches for saddles and their ends with a learned potential, and not DFT, 6 runs (109 atoms): 56 to 136 s each on one shared H100.", "searches for lower electronic states, and single points in r²SCAN, PBEsol and RPBE, in our DFT code, 7 runs (108 to 109 atoms): 31 to 97 s each on one H100.", "a search for paths on the learned potential PET-MAD-S 1.6 (109 atoms): 1,591 s on 4 vCPUs (AMD EPYC).", "r²SCAN relaxation of an element's crystal in our DFT code (1 atoms): 8 s on 8 vCPUs (AMD EPYC).", "PBEsol relaxation of an element's crystal in our DFT code (1 atoms): 6 s on 8 vCPUs (AMD EPYC).", "RPBE relaxation of an element's crystal in our DFT code (1 atoms): 7 s on 8 vCPUs (AMD EPYC).", "searches for lower electronic states, and single points in r²SCAN, PBEsol and RPBE, in our DFT code, 2 runs (108 atoms): 33 to 41 s each on one H200."]}